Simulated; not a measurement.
{"title": "A matched pair for the selective deposition of Ru: Ru(PhEt)(Et-chd), with no inhibitor, on Ru(0001) and on aminated cristobalite", "precursor": "Ru(PhEt)(Et-chd) [(1-ethyl-1,4-cyclohexadiene)(ethylbenzene)ruthenium]", "co-reactant": "H₂ [hydrogen]", "series": ["Selective deposition: each precursor, with no inhibitor, on two surfaces. The first is bare Ru(0001), and the second is α-cristobalite SiO₂(101) with 4.9 NH₂ per nm²", "Selective deposition: Ru(PhEt)(Et-chd) [(1-ethyl-1,4-cyclohexadiene)(ethylbenzene)ruthenium], with no inhibitor, on two surfaces. The first is bare Ru(0001), and the second is each member in turn"], "method": "Plane-wave PAW DFT, on periodic slabs. Learned potentials quenched any glass and proposed the poses and paths, and r²SCAN+rVV10 refined the lowest, so it gives the structures, bond lengths and charges. The other functionals' energies are single points on those structures, with hybrids only where the slab has a gap. A lower pose or path may exist, and only a few sorts of first reaction were searched.", "known_errors": "Such calculations failed our test of whether they predict a measured selectivity. A kinetic rule, which we fixed beforehand, turned their energies into a call of growth on one surface, on the other, or with no selectivity. It was right for 22 of 50 published cases (44%), where always saying “no selectivity” is right for 25. Of the 25 selective cases it got 6 and had 3 backwards, and it called 9 of the other 25 selective. Where all the functionals agreed it was right for 19 of 38. On 24 further cases it got 11, as does that same guess. This tests the slabs, the energies and that rule together, and says nothing of any one energy's accuracy. The simpler comparisons of rates that are given here weren't tested themselves, and neither they nor the methods' agreement should be read as a forecast of whether or where a film grows. Each surface is one small, ideal patch, which is taken to stay as it is. A rate is that of the most reactive site that was found, however scarce, so a face with few such sites can seem as reactive as one with many. Steps, grain boundaries, dirt, later reactions, the precursor's decomposition in the gas and the growth of nuclei are left out, so a ratio of first steps' rates isn't a film's selectivity. This method's transition states missed our check against measurements: r²SCAN+rVV10 put 18 of 19, mostly of small molecules on silicon and metals, lower against the gas than experiments do, and was off by 0.38 eV on average (76% of their mean size, or 3.7 decades in a rate at 250 °C), and rev-vdW-DF2 by 0.30 eV (59%). A second check judged r²SCAN+rVV10's mean errors by pass marks that we fixed beforehand. Its measurements are mostly of small molecules, and its desorptions mostly of weakly bound ones, near 200 K. The 55 free-energy barriers to desorption from metals were 22% off, mostly too high, which passes, but is no better than guessing one value for all (rev-vdW-DF2 was 30% off, mostly too low, and misses). Without Au and Ag r²SCAN+rVV10's error is 32%, which would miss. The 31 on bare oxides and graphite were 18% off, which passes (rev-vdW-DF2 was 29% off, and misses). The 20 prefactors of desorption were 1.5 decades off, mostly too high, which only just passes, but is no better than guessing one value for all. The 16 free-energy barriers to a first reaction on metals were 26% off, mostly too low, which misses (rev-vdW-DF2 was 26% off, mostly too low, and misses). The 14 free-energy barriers to a layer's decomposition on metals were 51% off, mostly too high, which misses, and is no better than guessing one value for all (rev-vdW-DF2 was 50% off, and misses). The worst was four times too high, in a perfect layer that left its fragments no free site, and 3 more layers gave no value. The 10 chances that a precursor reacts at a collision were 4.2 decades off, too high in 8, which misses, and is no better than guessing one value for all (rev-vdW-DF2 was 4.0 decades off, too high in 8, and misses). About half of those references are our estimates from the dose that saturates a face, whereas the calculation is for its best site. The 12 chances that H₂ or CH₄ reacts at a collision with a metal were 1.6 decades off, too high in 12, which passes (rev-vdW-DF2 was 1.0 decades off, too high in 10, and passes). The 43 full layers' densities were 27% off, which misses. On metals the outcome was right for 42 of 43 molecules that react on heating, and 18 of 27 that leave whole, which misses. Another 5 of its slowest cases hadn't ended. No rate was checked for a precursor of Mo, Ru or Hf, on a native oxide, or for any precursor on a layer. The aminated cristobalite slab isn't in its lowest form. The values here count from the slab as it was prepared, unless they say otherwise. We didn't test whether a state has taken a lower form.", "definitions": "Energies are electronic ones, in eV, with no zero-point term. A binding energy, a top and a reaction energy count from the surface and the molecule apart, and are negative where they lie lower. A reaction's top is its highest saddle, or what stands in for one, and its products may lie higher still. Its barrier is that top above the whole molecule's bound state, as it's given. No barrier was searched between that state and the gas or a path's start, so the desorption barrier is taken as the binding's size. A reaction's values are those of the site where its path was followed, and its product may lie lower at another. A table of the fastest reaction's rates takes each method's own fastest at each temperature. A star marks what is bound to the surface, and ·H a molecule or ligand that has taken up a hydrogen.", "rates": {"about": "Rates are by transition-state theory, from each named method's energies on r²SCAN+rVV10's structures, with a value for each temperature. The spread is the range of the methods' logarithms. rev-vdW-DF2 and optB88-vdW are close kin, so their agreement shows little. Gases are ideal, with their translation, rigid rotation, symmetry number and spin. Calculated vibrations are r²SCAN+rVV10's harmonic ones, of the whole molecule and of the surface's light atoms that it engages. A small imaginary one counts as real, and any under 50 cm⁻¹ is raised to that. Estimated vibrations come from a rule of ours, which turns a gas's rigid motions into soft vibrations and is fitted to calculated ones, so their prefactors are only typical ones. On 919 calculated states, most of them outside that fit, it misses the free energy's thermal part by 12% on average (about 13-fold in a rate at 280 °C), and by far more with bulky ligands, so it's shifted to match a like calculated state where there is one. Every site is taken to cover 0.2 nm², to match the calculated one, to ignore its neighbours and to trap each molecule that strikes it while it's empty. Desorption follows from that by detailed balance. “At once” marks a constant over kT/h, about 10¹³ s⁻¹, where this theory fails and no spread is given. A reaction's rate is how fast an unreacted site is converted for good, if that were its only reaction. A product can fall back until its by-product leaves, or until a further step uses it up, which is assumed to take a second. Only the time that a site spends unreacted is counted, so a rate can exceed that step's. An H atom that splits off an arriving molecule on a metal is assumed not to return. The rate includes the wait for a molecule, so it can't exceed the collisions, and methods that all reach that limit may still differ on the barrier. Tunnelling, other conformers and a weakly bound molecule's free gliding are left out, so the spread isn't the whole error. These are single steps on an ideal face, and not rates of growth.", "celsius": [150, 250, 350], "pressures_Pa": {"precursor": 10, "co-reactant": 100}}, "surfaces": {"Ru(0001)": {"is": "bare Ru(0001)", "work_function_eV": {"r²SCAN+rVV10": 5.15}}, "aminated cristobalite": {"is": "α-cristobalite SiO₂(101) with 4.9 NH₂ per nm²", "note": "Its top sheet keeps the crystal's tilts. In r²SCAN+rVV10 another pattern of tilts is lower, by 9 meV for each NH₂.", "slab's_band_edges_from_the_vacuum_eV": {"r²SCAN+rVV10": {"highest_filled": -5.94, "lowest_empty": -0.5}, "HSE06-D3(BJ)": {"highest_filled": -6.7, "lowest_empty": -0.61}}}}, "precursor_on_the_clean_surfaces": {"Ru(0001)": {"cell": "1.01 nm², 64 atoms before the gas, 3×3 k-points and 510 eV", "doubts": ["Some of these results are doubtful; see the notes after them."], "whole_molecule": {"held_by": "4 bonds between its Ru and the face's Ru and 4 bonds between its C and the face's Ru", "shortest_distances_Å": {"its Ru to the face's Ru": 2.38, "its C to the face's Ru": 2.14}, "its_most_stretched_bond": "Ru–C, by 91%", "bader_charge_of_the_bound_molecule_e": -0.54, "binding_energy_eV": {"r²SCAN+rVV10": -3.4, "rev-vdW-DF2": -2.82, "optB88-vdW": -2.79, "spread": "0.61 eV (18%)"}, "vibrations": "calculated", "desorption": {"log10_prefactor_per_second_at_250_C": 18.6, "log10_rate_constant_per_second": {"r²SCAN+rVV10": [-23.3, -15.2, -9.8], "rev-vdW-DF2": [-16.3, -9.6, -5.1], "optB88-vdW": [-16.0, -9.3, -4.9], "spread": [7.3, 5.9, 4.9]}}}, "fastest_reaction_by_r²SCAN+rVV10_at_250_C": {"equation": "Ru(PhEt)(Et-chd) → Ru(PhEt)* + Et-chd*", "doubts": ["Some of these results are doubtful; see the notes after them."], "sort": "scission of its Ru–Et-chd bond", "lengths_at_its_top_Å": {"Ru–C, parting": 2.86}, "bader_charge_of_the_gas's_atoms_at_its_end_e": -0.43, "top_eV": {"r²SCAN+rVV10": -2.11, "rev-vdW-DF2": -1.66, "optB88-vdW": -1.82, "spread": "0.45 eV (21%)"}, "reaction_energy_eV": {"r²SCAN+rVV10": -4.92, "rev-vdW-DF2": -4.2, "optB88-vdW": -4.24, "spread": "0.72 eV (15%)"}, "vibrations": "calculated", "log10_prefactor_per_second_at_250_C": 14.5, "notes_on_the_results": {"doubts": ["Its saddle is that of one stage of the reaction, and wasn't joined to the reactants and the product, so a higher one may lie on the way.", "On its path the molecule comes near its periodic image, so the values include that contact."]}}, "log10_rate_of_the_fastest_reaction_per_site_per_second": {"r²SCAN+rVV10": [-2.0, 1.2, 3.3], "rev-vdW-DF2": [-0.3, 2.5, 3.9], "optB88-vdW": [1.9, 3.9, 4.1], "spread": [3.9, 2.7, 0.8]}, "notes_on_the_results": {"doubts": ["The bound molecule comes within 2.3 Å of its periodic image, so its energy includes that contact.", "The bound molecule has a bond far longer than in the gas (Ru–C, by 91%), so it's only loosely called whole. Its binding, and the barriers that count from it, are those of a molecule that has already opened or partly come apart."]}}, "aminated cristobalite": {"cell": "1.63 nm², 120 atoms before the gas, 1×1 k-points and 540 eV", "doubts": ["Some of these results are doubtful; see the notes after them."], "whole_molecule": {"held_by": "no bond or hydrogen bond, going by distances", "shortest_distances_Å": {"its Ru to the face's H": 2.87}, "bader_charge_of_the_bound_molecule_e": 0.01, "binding_energy_eV": {"r²SCAN+rVV10": -1.01, "rev-vdW-DF2": -0.85, "optB88-vdW": -1.2, "HSE06-D3(BJ)": -1.07, "ωB97M-V": -1.09, "spread": "0.35 eV (35%)"}, "vibrations": "calculated", "desorption": {"log10_prefactor_per_second_at_250_C": 18.4, "log10_rate_constant_per_second": {"r²SCAN+rVV10": [7.9, 9.9, 11.3], "rev-vdW-DF2": [9.7, 11.4, 12.5], "optB88-vdW": [5.6, 8.1, 9.7], "HSE06-D3(BJ)": [7.1, 9.3, 10.7], "ωB97M-V": [6.8, 9.0, 10.5], "spread": [4.1, 3.3, 2.8]}}}, "fastest_reaction_by_r²SCAN+rVV10_at_250_C": {"equation": "Ru(PhEt)(Et-chd) → Ru(PhEt)* + Et-chd", "doubts": ["Some of these results are doubtful; see the notes after them."], "sort": "loss of its Et-chd to the gas", "lengths_at_its_top_Å": {"Ru–C, parting": 2.18, "Ru–N, forming": 2.31}, "top_eV": {"r²SCAN+rVV10": 0.98, "rev-vdW-DF2": 1.13, "optB88-vdW": 0.71, "HSE06-D3(BJ)": 0.92, "spread": "0.42 eV (43%)"}, "reaction_energy_with_the_by_product_in_the_gas_eV": {"r²SCAN+rVV10": 1.97, "rev-vdW-DF2": 2.05, "optB88-vdW": 1.79, "HSE06-D3(BJ)": 1.77, "spread": "0.28 eV (14%)"}, "vibrations": "calculated", "log10_prefactor_per_second_at_250_C": 12.6, "notes_on_the_results": {"doubts": ["Its saddle is that of one stage of the reaction, and wasn't joined to the reactants and the product, so a higher one may lie on the way."]}}, "log10_rate_of_the_fastest_reaction_per_site_per_second": {"r²SCAN+rVV10": [-19.4, -14.9, -11.9], "rev-vdW-DF2": [-20.3, -15.7, -12.6], "optB88-vdW": [-17.3, -13.2, -10.5], "HSE06-D3(BJ)": [-17.0, -13.0, -10.5], "spread": [3.3, 2.7, 2.1]}, "other_reactions": [{"equation": "N–H* + Ru(PhEt)(Et-chd) → N–Ru(PhEt)(Et-chd·H)*", "doubts": ["Some of these results are doubtful; see the notes after them."], "r²SCAN+rVV10": {"top_eV": 0.89, "reaction_energy_eV": 0.58}, "notes_on_the_results": {"doubts": ["At 250 °C its product mostly falls back.", "A stretch of its way has no located saddle, and a higher one may lie there."]}}], "notes_on_the_results": {"doubts": ["The bound molecule comes within 2.3 Å of its periodic image, so its energy includes that contact."]}}}, "co_reactant_on_the_clean_surface": {"Ru(0001)": {"cell": "1.01 nm², 64 atoms before the gas, 3×3 k-points and 510 eV", "doubts": ["Some of these results are doubtful; see the notes after them."], "whole_molecule": {"held_by": "2 bonds between its H and the face's Ru", "shortest_distances_Å": {"its H to the face's Ru": 1.7}, "its_most_stretched_bond": "H–H, by 28%", "bader_charge_of_the_bound_molecule_e": -0.07, "binding_energy_eV": {"r²SCAN+rVV10": -0.68, "rev-vdW-DF2": -0.51, "optB88-vdW": -0.43, "spread": "0.25 eV (37%)"}, "vibrations": "calculated", "desorption": {"log10_prefactor_per_second_at_250_C": 14.7, "log10_rate_constant_per_second": {"r²SCAN+rVV10": [7.1, 8.5, 9.5], "rev-vdW-DF2": [9.1, 10.2, 10.9], "optB88-vdW": [10.1, 11.0, 11.6], "spread": [3.0, 2.5, 2.1]}}}, "fastest_reaction_by_r²SCAN+rVV10_at_250_C": {"equation": "H₂ → H* + H*", "doubts": ["Some of these results are doubtful; see the notes after them."], "sort": "scission of its H–H bond", "lengths_at_its_top_Å": {"H–H, parting": 1.17}, "bader_charge_of_the_gas's_atoms_at_its_end_e": -0.56, "barrier_eV": {"r²SCAN+rVV10": 0.02, "rev-vdW-DF2": 0.03, "optB88-vdW": 0.04, "spread": "0.02 eV"}, "top_eV": {"r²SCAN+rVV10": -0.66, "rev-vdW-DF2": -0.48, "optB88-vdW": -0.38, "spread": "0.28 eV (42%)"}, "reaction_energy_eV": {"r²SCAN+rVV10": -1.38, "rev-vdW-DF2": -1.17, "optB88-vdW": -1.04, "spread": "0.34 eV (25%)"}, "vibrations": "calculated", "notes_on_the_results": {"doubts": ["By r²SCAN+rVV10 at 250 °C its H could return within a second, so its rate holds only if that H is carried off."]}}, "log10_rate_of_the_fastest_reaction_per_site_per_second": {"r²SCAN+rVV10": [6.3, 6.2, 6.2], "rev-vdW-DF2": [6.3, 6.2, 6.2], "optB88-vdW": [6.3, 6.2, 6.2], "spread": [0.0, 0.0, 0.0]}, "notes_on_the_results": {"doubts": ["The bound molecule has a bond far longer than in the gas (H–H, by 28%), so it's only loosely called whole."]}}}, "comparison": {"about": "These are calculated steps on ideal slabs, and no forecast of whether or where a film grows, even where the methods agree. A rule that we built on such steps called 22 of 50 published cases of selective deposition rightly (44%), where always saying “no selectivity” gets 25. What follows comes from the same states as the rates above. The precursor's uptake is how often an empty site gains it for at least a second. Where the bound molecule stays that long, every collision is assumed to count, less any that a calculated saddle before that state turns back. Otherwise it's the collisions times the chance of its likeliest reaction that leaves its central atom there. It has a range where a product can fall back or carry that atom off, or where the whole molecule, if it ignored its neighbours, would fill most sites but leaves within a second, as the further step that uses that state up takes a second or no time. Where r²SCAN+rVV10 has a by-product leave within that second, its calculated exit is the further step, and gives no range.", "log10_of_the_precursor's_uptake_on_Ru(0001)_over_that_on_aminated cristobalite": {"r²SCAN+rVV10": ["17.1 to 23.5", "15.0 to 19.0", "13.5 to 16.0"], "rev-vdW-DF2": ["18.5 to 24.5", "16.1 to 19.8", "14.5 to 16.7"], "optB88-vdW": ["12.9 to 21.4", "11.6 to 17.3", "10.7 to 14.5"], "spread": [5.6, 4.5, 3.8]}, "at_250_C": "By r²SCAN+rVV10, on Ru(0001) the precursor binds by 3.4 eV and stays, and is assumed to be taken up at every collision, which is an upper limit, as any barrier on its way in is left out. On Ru(0001) its bound state already has a bond far longer than in the gas, and so is partly reacted. On aminated cristobalite the precursor is taken up by reacting (Ru(PhEt)(Et-chd) → Ru(PhEt)* + Et-chd), at under 10^-10 s⁻¹. On aminated cristobalite part of that reaction's way has no calculated top, so the rate may be too high. On aminated cristobalite that reaction may have an easier way than the one that is given, so the rate may be too low. Its calculated uptake is at least tenfold faster on Ru(0001) by all 3 methods."}}